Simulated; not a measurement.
{"formula": "BaNiN", "space_group": "Pnma", "property": "band gap", "method": {"name": "HSE06, without phonons or spin–orbit coupling", "program": "dft", "known_error": "In our tests on 44 magnetic insulators of 3d metals, HSE06 missed the measured gap, mostly an edge of absorption, by 0.7 eV on average, and was usually too wide."}, "notes": ["Whether the gap is direct is judged in the zone of the magnetic cell, which is twice as large as the crystal's primitive cell and folds its bands.", "HSE06 can open a false gap in a magnetic chalcogenide, pnictide or intermetallic compound of V, Cr, Fe, Co or Ni that is really a metal, or make a real gap far too wide: in one of our tests three times the measured one.", "The remaining notes are on the crystal's structure and ground state.", "r²SCAN can give a metal moments that are too large, or that the real one lacks, and can choose the wrong order."], "caution": "The crystal's structure or ground state is in some doubt; see the notes after the results.", "values": {"band_gap_eV": 0.46, "gap_type": "indirect", "least_direct_gap_eV": 0.5, "sizes_of_the_largest_moments_within_atomic_spheres_μB": {"Ni": 0.77, "N": 0.18}}, "structure": {"cell": {"a": 9.647, "b": 13.664, "c": 5.422}, "sites": [["Ba", "4c", 0.0053, 0.25, 0.0195], ["Ba", "8d", 0.1729, 0.0874, 0.4716], ["Ni", "4a", 0, 0, 0], ["Ni", "8d", 0.1444, 0.6624, 0.4387], ["N", "4c", 0.282, 0.25, 0.1512], ["N", "8d", 0.0721, 0.5769, 0.2252]], "relaxed_in": "r²SCAN", "starting_structure": "a measured one from the Crystallography Open Database"}, "ground_state": {"method": "r²SCAN", "program": "dft", "energy_above_hull_meV_per_atom": 0, "band_gap_eV": 0.0, "magnetic_order": "antiferromagnetic"}, "notes_on_the_results": {"notes": ["The remaining notes are on the crystal's structure and ground state.", "Without a U, r²SCAN may turn an insulating nitride with moments into a metal: in our tests HSE06 opened a gap of over 0.3 eV in 12 of 40 such metals."]}, "run_times": {"this_property": ["HSE06 single point with band energies (72 atoms, 6 k-points, bands at 3 k-points, spin-polarised): 11 min on 32 vCPUs (AMD EPYC).", "PBEsol+U single point, 4 runs (72 atoms, 4 k-points, spin-polarised): 85 s to 3.7 min each on 4 vCPUs (AMD EPYC), summing to 8.2 min.", "PBEsol+U search for the lowest filling of the orbitals (72 atoms, 4 k-points, spin-polarised, light settings): 4.7 min on 16 vCPUs (AMD EPYC).", "HSE06 single point with band energies (72 atoms, 6 k-points, bands at 3 k-points, spin-polarised): 4.0 h on 32 vCPUs (AMD EPYC).", "Together these used 137 vCPU-hours."]}}